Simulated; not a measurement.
{"formula": "LiInTeS", "space_group": "Cc", "property": "Bader charges", "method": {"name": "r²SCAN+rVV10, with Bader's analysis of the density", "program": "our DFT code", "known_error": "In our tests on over 100 crystals, our DFT code's and VASP's mean charges of an element differed by 0.01 e in the median, and by about 0.3 e at most, in perchlorates, where our DFT code's match a calculation with all the electrons."}, "notes": ["A Bader charge is not an oxidation state: in a salt it's usually smaller, and in an alloy it also counts how the atoms share the space.", "Our own script averages the atoms' charges, and gives any maximum of the density on a bond between two like atoms of a non-metal or metalloid to those atoms.", "The values leave out spin–orbit coupling.", "The remaining notes are on the crystal's structure and ground state.", "The gap in r²SCAN+rVV10 is typically 20 to 30% too narrow, by our tests."], "values": {"mean_charges_e": {"Li": 0.88, "In": 1.09, "Te": -0.83, "S": -1.15}, "mean_basin_volumes_Å3": {"Li": 3.9, "In": 21.6, "Te": 47.4, "S": 35.8}}, "structure": {"cell": {"a": 8.57, "b": 8.582, "c": 7.214, "beta": 125.02}, "sites": [["Li", "4a", 0, 0.1574, 0], ["In", "4a", 0.0437, 0.3868, 0.5018], ["Te", "4a", 0.1485, 0.1146, 0.7517], ["S", "4a", 0.1568, 0.3779, 0.251]], "relaxed_in": "r²SCAN+rVV10", "starting_structure": "a calculated one from the Open Quantum Materials Database"}, "ground_state": {"method": "r²SCAN+rVV10", "program": "our DFT code", "energy_above_hull_meV_per_atom": 19, "magnetic_order": "none"}, "run_times": {"this_property": ["Our DFT code, r²SCAN+rVV10 single point with Bader charges (8 atoms, 180 k-points): 46 s on 4 vCPUs (Intel Xeon)."]}}